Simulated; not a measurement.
{"defect": "a dangling bond on Si, backed by three Si (a centre of the Pb family)", "passivant": "F", "place": "1.1 Å into the Si from interface 1, Si(001) under SiO₂", "stack": "SiO₂ on Si(001) (model 2)", "series": ["one dangling bond's passivants (at H132, a dangling bond on Si, backed by three Si (a centre of the Pb family)) in a stack of SiO₂ on Si(001) (model 2), by the passivant", "F on the dangling bonds in a stack of SiO₂ on Si(001) (model 2)"], "model": "The clean cell has 257 atoms and is 12.2 × 12.2 Å in the plane. It repeats 18 Å of Si and 12 Å of amorphous SiO₂, with no vacuum. In the plane the Si has r²SCAN's lattice constant (a = 5.444 Å). The film is one small, fully bonded network of about 2.2 g/cm³, which stands in for the glass. The channel's atoms with one, two and three bonds to O number 5, 4 and 3 at interface 1, and 3, 4 and 5 at interface 2. The cell is one of 48 networks that were annealed by switching bonds under a model of springs, with six H atoms on chosen sorts of site. The learned potential PET-MAD relaxed the lowest, and r²SCAN chose among eight for a low energy, a clean gap, a small field in the channel and a usual density. The cell was aged until 47 anneals and pushes with PET-MAD proposed nothing that r²SCAN put 0.01 eV lower. r²SCAN then relaxed its atoms and its period. A real interface has many local structures, and this is only one.", "method": "Plane-wave PAW DFT in our DFT code, with waves that fade out about a cutoff of 510 eV and end at 561, the one k-point (¼, ¼, ¼) and 0.01 eV of Gaussian smearing. The meta-GGA r²SCAN and the screened hybrid HSE06 each relaxed all the atoms, at a fixed lattice. The learned potential PET-MAD, which knows no charge, relaxed 10 starts of the bare defect and 40 with the passivant, and proposed their forms. Rough neutral single points, and then the relaxed states' orbitals, suggested which charges could be stable with the Fermi level between about -1.6 and 2.7 eV on HSE06's scale below. No charge past ±4 was tried, nor past ±2 in a cell that differs from the clean one only by an O atom or an added H. r²SCAN relaxed the likeliest forms, and any that were built by rule, with the charge +1, 0 or −1 when bare and 0, −1 or −2 with the passivant. In each charge that the passivated one held, it also relaxed any new form among the lowest two that another learned potential found from those forms and 32 or more distortions. For the passivated defect that search had two rounds, whose starts and forms are counted together, repeats included. The second had more and other distortions, and handed up to twice as many forms to r²SCAN. HSE06 relaxed the lowest of them, and further starts. Each charge's lowest state was then solved again with a free spin and a search for lower electronic states. A charge counts only if it stays at the defect, and its periodic images are removed by this study's own solution of Komsa and Pasquarello's model for layered dielectrics. The single points are only of the charges that HSE06 holds. So small a cell can't show a shallow level. A layer's band edges are calculated apart, in the same functional on a k-mesh, and lined up by the potential at its inner atoms. They are the bulk material's, and lack a thin layer's confinement, though a monolayer's are those of the lone sheet. A crystal's have r²SCAN's shift from spin–orbit coupling, which nothing else has, and a glass's lie in the tails of its bands. No energy has vibrations or temperature.", "known_errors": "Against 10 measured activation energies of H₂'s reaction with dangling bonds and of the H's loss, with zero-point terms, HSE06 was 0.35 eV off on average (16% of their size). That missed our marks, but beat predicting no change between like cases. The others' mean misses were: HISS 0.36 eV (17%), r²SCAN 0.39 eV (18%). At the Si and Ge of a channel, its barriers counted from H₂ in the gas were on average 0.33 eV too low (21%), and its energies to free an H atom 0.48 eV too high (18%). Some of the measured barriers count from H₂ dissolved in the oxide, which could move that first error by 0.1 eV (6%) either way. Those are all in Si, SiGe, SiC or SiO₂, and no other material's, passivant's or step's energy was checked. r²SCAN's anharmonic X–H stretches were on average 2.6% from 12 measured ones, some of them on free surfaces. That failed our check, as it did no better between like cases than predicting no change. Against 10 measured levels of dangling bonds at Si and SiC under SiO₂, HSE06 was 0.58 eV off on average (28% of the gap). That failed our check, as it did no better between like cases than predicting no change. On Si its +1/0 levels were on average 0.31 eV too low (28%), and its 0/−1 levels 0.13 eV too high (12%). On SiC those of a C adatom over a second-layer C, which may not be the measured centre, were 2.01 eV too high (62%). Against 46 measured levels of main-group defects in bulk crystals, placed in the middle of such stacks' channels, HSE06 gave a value for 43, and was 0.13 eV off on average (7% of the gap). That missed our marks, but beat predicting no change between like cases. Against 24 measured levels of transition metals placed likewise, HSE06 was 0.18 eV off on average (13% of the gap). That passed our check. Against 9 measured levels in insulators, which are less surely assigned, HSE06 gave a value for 7, and was 0.54 eV off on average (8% of the insulator's calculated gap), mostly too low. That missed our marks, but beat predicting no change between like cases. Against 36 measured valence offsets at insulators, HSE06 was 0.73 eV off on average (36% of their size), mostly too low. That missed our marks, but beat predicting no change between like cases. HSE06's isotropic hyperfine couplings were a median of 22% from 9 measured ones. That missed our marks, but beat predicting no change between like cases. This stack's HSE06 barrier for holes from Si into amorphous SiO₂, as a mean over its interfaces, is 0.73 eV (16%) under the median of 4 laboratories' measurements. This stack's HSE06 barrier for electrons from the valence edge of Si into amorphous SiO₂, as a mean over its interfaces, is 0.51 eV (12%) under the median of 2 laboratories' measurements. A 4×4 k-mesh moved r²SCAN's formation energies of seven defects by up to 0.03 eV (about 1%) in a stack on Si that is 12 Å wide, and a Si vacancy's by 0.18 eV (about 5%) in one of 11 Å. The search for forms had one round unless the method says two, and it can miss a lower one, above all in a glass. After one round, a harder search put some charge over 0.1 eV lower in r²SCAN in 18 of 70 random defects, by 0.55 eV on average (19% of those formation energies) and up to 1.3. After two, a third round did so in 8 of 50 others, by 0.47 eV on average (23% of those formation energies) and up to 1.0. A state with fewer than two unpaired electrons had our DFT code's light search for lower electronic states, and its standard one lowered none of 180 such states. In 139 defects, VASP's r²SCAN levels on the same structures differed by 0.02 eV on average (0.8% of the first layer's HSE06 gap). In 73 cases drawn at random, a wider search from another seed found a passivated form over 0.1 eV lower in r²SCAN for 21, by up to 3.44 eV (74% of its binding energy). In 69 cases, VASP's r²SCAN binding energy on the same structures differed by 0.03 eV on average (0.5%).", "notes": ["The stack was built round an H atom at this site, so a larger passivant may have less room than one that was there as the insulator grew.", "In each charge the search preferred forms in which the passivant stays as a cap on that atom. One with other bonds can be lower.", "The lone interstitial: In HSE06's charge +1 it brings the new bonds Si74–F258 and Si85–F258. In HSE06's charge −1 it brings the new bond Si54–F258.", "Bare: At a level outside the gap of Si, one of the two charges would in time give its carrier to those bands. It stays at the defect here, since this thin cell's gap is wider or its own atoms hold it.", "With the passivant: Other charges were tried only in r²SCAN, which gave none that HSE06 took up. This cell can't show a shallow level.", "The interstitial F that some binding energies count from isn't at the named place in every charge. In HSE06 its charge −1 lies 8.9 Å into the Si."], "conventions": "Edges, levels and orbitals count from each functional's own valence edge of Si, where that layer comes nearest to the bare defect, though a lone interstitial inside that layer counts from the edge at its own place. A built-in field makes that edge vary with depth, which moves any energy that changes the charge. A binding energy is what it takes to remove the passivant, and a reaction energy is negative where passivation gives energy off. An energy at an edge or at mid-gap has the Fermi level there in Si, and each defect in its lowest held charge. Atoms keep their numbers in the clean stack, added ones follow those, and z runs across the layers. Each near atom is at its periodic image nearest the defect, so a bond may cross the cell's edge. An IAO charge is an atom's charge in our DFT code's intrinsic atomic orbitals.", "band_edges_eV": {"HSE06": {"Si": {"valence": 0.0, "conduction": 1.13}, "amorphous SiO₂": {"valence": -3.76, "conduction": 3.71}}, "HISS": {"Si": {"valence": 0.0, "conduction": 1.41}, "amorphous SiO₂": {"valence": -4.24, "conduction": 4.3}}, "TASK": {"Si": {"valence": 0.0, "conduction": 1.0}, "amorphous SiO₂": {"valence": -3.48, "conduction": 5.02}}, "r²SCAN": {"Si": {"valence": 0.0, "conduction": 0.76}, "amorphous SiO₂": {"valence": -3.16, "conduction": 3.2}}, "G₀W₀ from HSE06, in the bulk crystal, on HSE06's scale, with no like correction to the defect's levels": {"known_error": "G₀W₀'s edges aren't shown to be better than the hybrids'. It has no vertex terms or vibrations, its gap of Si is 1.41 eV, or 26% over the 1.12 measured at room temperature, and a start from r²SCAN made seven crystals' gaps 6 to 15% narrower.", "Si": {"valence": -0.55, "conduction": 0.86}}}, "binding_energy_eV": {"against a free F atom": {"with both in charge 0": {"HSE06": 5.45, "HISS": 5.56, "r²SCAN": 5.59}, "at the valence edge": {"HSE06": 5.45, "HISS": 5.56, "r²SCAN": 5.59}, "at mid-gap": {"HSE06": 5.45, "HISS": 5.56, "r²SCAN": 5.59}, "at the conduction edge": {"HSE06": 5.31, "HISS": 5.47, "r²SCAN": 5.56}}, "against interstitial F, as found at one place 7.2 Å into the Si": {"at the valence edge, where HSE06 gives that the charge +1": {"HSE06": 2.35, "r²SCAN": 2.53}, "at mid-gap, where HSE06 gives that the charge +1": {"HSE06": 2.91, "r²SCAN": 2.91}, "at the conduction edge, where HSE06 gives that the charge −1": {"HSE06": 2.62, "r²SCAN": 2.77}}}, "reaction_energy_at_mid-gap_eV": {"exchanging atoms with F₂ molecules": {"HSE06": -4.67, "HISS": -4.91, "r²SCAN": -4.74}, "from HF, giving off 1/2 H₂": {"HSE06": -1.76, "HISS": -1.87, "r²SCAN": -1.92}}, "effect on the gap of Si": {"bare, it has a deep level in the gap; with the passivant, it is neutral across the gap": ["HSE06", "HISS", "r²SCAN"]}, "lowest_held_charges_as_the_Fermi_level_rises_through_that_gap": {"bare": {"HSE06": ["0", "−1"], "HISS": ["0", "−1"], "TASK": ["0", "−1"], "r²SCAN": ["0", "−1"]}, "passivated": {"HSE06": ["0"], "HISS": ["0"], "r²SCAN": ["0"]}}, "charge_transition_levels_eV": {"bare": {"+1/0": {"HSE06": -0.08, "HISS": -0.01, "TASK": -0.32, "r²SCAN": -0.27}, "0/−1": {"HSE06": 0.99, "HISS": 1.31, "TASK": 0.81, "r²SCAN": 0.73}}, "passivated": "No deep level was found."}, "agreement_of_the_functionals": {"spread_of_the_binding_energy_at_mid-gap": "0.14 eV, or 3% of HSE06's binding energy", "all_give_the_reaction_with_the_elements_one_sign": true, "all_give_one_effect_on_the_gap": true}, "bare_at_mid-gap_in_HSE06": [{"charge": "0", "net_spin_moment_mu_B": 1, "atoms": [{"atom": "Si123", "bonds_angstrom": {"Si113": 2.343, "Si112": 2.364, "Si131": 2.388}, "bond_angles_degrees": [107.0, 109.9, 119.4], "iao_charge": -0.1, "iao_charge_in_the_clean_stack": 0.01}], "largest_move_of_a_host_atom_angstrom": {"within 5 Å": 0.09, "beyond": 0.05}, "hirshfeld_spins": {"Si123": 0.57}, "hyperfine_couplings_MHz": [{"atom": "Si123", "isotope": "Si-29", "isotropic": -230.9, "principal_values": [-371.1, -161.4, -160.2]}, {"atom": "Si104", "isotope": "Si-29", "isotropic": -50.8, "principal_values": [-59.4, -47.6, -45.5]}, {"atom": "Si128", "isotope": "Si-29", "isotropic": -46.4, "principal_values": [-54.9, -43.0, -41.4]}, {"atom": "Si131", "isotope": "Si-29", "isotropic": 23.5, "principal_values": [17.4, 25.6, 27.6]}], "localised_orbitals": [{"eV": -0.19, "spin": "up", "filling": 1.0, "share_on_the_near_atoms": 0.58, "largest_shares": {"Si123": 0.28, "Si128": 0.05, "Si104": 0.05, "Si131": 0.04}}, {"eV": 1.23, "spin": "down", "filling": 0.0, "share_on_the_near_atoms": 0.68, "largest_shares": {"Si123": 0.35}}], "included_correction_for_periodic_images_eV": 0.0}], "passivated_in_HSE06": [{"charge": "0", "net_spin_moment_mu_B": 0, "atoms": [{"atom": "F258", "bonds_angstrom": {"Si123": 1.614}, "iao_charge": -0.54}, {"atom": "Si123", "bonds_angstrom": {"F258": 1.614, "Si113": 2.357, "Si112": 2.376, "Si131": 2.436}, "bond_angles_degrees": [102.7, 103.8, 104.0, 110.8, 115.9, 119.0], "iao_charge": 0.55, "iao_charge_in_the_clean_stack": 0.01}], "new_bonds_angstrom": {"Si123–F258": 1.61}, "largest_move_of_a_host_atom_angstrom": {"within 5 Å": 0.09, "beyond": 0.06}, "included_correction_for_periodic_images_eV": 0.0, "near_atoms_angstrom": {"Si123": [-0.2, 0.66, -0.41], "F258": [0.2, -0.66, 0.41], "Si113": [1.68, 1.07, -1.77], "Si112": [-2.04, -0.07, -1.73], "Si131": [-0.52, 2.76, 0.79], "O190": [-2.07, -0.64, 2.15], "O219": [0.36, -0.15, 3.16], "O220": [2.57, -0.99, 1.96], "Si7": [-1.22, -0.25, 3.49], "O221": [0.91, 3.38, 1.28], "O191": [-1.49, 2.73, 2.09], "Si103": [2.27, -0.9, -2.96], "Si162": [1.67, -1.11, 3.29], "O254": [1.01, -3.91, 1.18], "Si127": [1.21, -4.17, -0.43], "Si104": [1.08, 2.83, -3.22], "Si110": [-2.58, 1.58, -3.28], "Si128": [-1.37, 4.23, -0.79], "O233": [1.23, -2.64, 3.48]}}], "charges_tried_and_not_held_with_the_passivant": {"r²SCAN": {"−1": "an electron lay in the stack's own empty states, wholly or in part", "−2": "an electron lay in the stack's own empty states, wholly or in part"}}, "run_times": ["r²SCAN relaxation in our DFT code, 21 runs (256 to 258 atoms): 60 to 259 s each on 16 vCPUs (AMD EPYC).", "search of the defect's forms with the learned potential PET-MAD, 5 runs (256 to 258 atoms): 210 to 534 s each on 16 vCPUs (AMD EPYC).", "r²SCAN single point with a search for lower states in our DFT code, 7 runs (256 to 258 atoms): 95 to 434 s each on 16 vCPUs (AMD EPYC).", "r²SCAN rough single points on the proposed forms in our DFT code, 5 runs (256 to 258 atoms): 23 to 74 s each on 16 vCPUs (AMD EPYC).", "HSE06 relaxation in our DFT code, 2 runs (257 atoms): 20 to 22 s each on one H200.", "HSE06 single point with a search for lower states in our DFT code, 5 runs (256 to 257 atoms): 33 to 37 s each on one H200.", "HSE06 relaxation in our DFT code, 7 runs (256 to 258 atoms): 242 to 648 s each on 16 vCPUs (AMD EPYC).", "HISS single point with a search for lower states in our DFT code, 5 runs (256 to 257 atoms): 46 to 77 s each on one H200.", "TASK single point with a search for lower states in our DFT code, 4 runs (256 to 257 atoms): 117 to 278 s each on 16 vCPUs (AMD EPYC).", "relaxations with a learned potential, and not DFT, 6 runs (257 to 258 atoms): 4 to 10 s each on one shared H100.", "r²SCAN relaxation in our DFT code (257 atoms): 13 s on one H100.", "HSE06 single point with a search for lower states in our DFT code, 3 runs (258 atoms): 489 to 663 s each on 32 vCPUs (AMD EPYC)."]}